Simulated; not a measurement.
{"title": "On β-ZrF₄(100), one Zr atom takes 1 THF", "sort": "ligand addition", "process": "A model of a step in thermal atomic layer etching. Materials and reagents are varied systematically, so this pair needn't be a known or workable etch.", "surface": "β-ZrF₄(100). The reacting atom is one of the top Zr atoms, chosen for its low coordination. It starts with 6 F as neighbours, of which 1 F is terminal.", "notation": "Each energy is that of its equation's right side less the left, so it's negative where energy is released. What isn't in square brackets is a gas. THF is tetrahydrofuran.", "series": [{"series": "On fluorides and fluorinated surfaces, a metal atom takes 1 THF", "what_changes": "the surface", "here": "β-ZrF₄(100)"}, {"series": "On β-ZrF₄(100), one Zr atom takes 1 of a neutral base", "what_changes": "the ligand", "here": "THF"}, {"series": "On β-ZrF₄(100), one Zr atom takes one THF after another", "what_changes": "their number", "here": 1}], "method": {"slab": "The slab was cut from the crystal, at r²SCAN+rVV10's lattice, as a stoichiometric and nonpolar one whose ending the learned potential PET-MAD chose. Both its sides were relaxed in r²SCAN+rVV10 before its lowest atoms were held. For this record DFT relaxed all but the 54 held atoms of the slab's 160 (Zr₃₂F₁₂₈), in a periodic cell of 12.59 by 12.59 Å at 75° (1.54 nm²) that is 32.5 Å high.", "dft": "Plane-wave PAW DFT in our DFT code, with a cutoff of 570 eV (around which the plane waves fade out), the Γ point alone, Gaussian smearing of 0.02 eV and a dipole correction. Each gas is one molecule in a box, at the same cutoff. Structures were converged on r²SCAN+rVV10's own forces, to 0.03 eV/Å unless a doubt says otherwise, by our optimiser, in which a learned potential only chooses the next point. Each energy is then a single point with a search for lower electronic states, magnetic ones included. The values in HSE06-D3(BJ), rev-vdW-DF2, RPBE and ωB97M-V are such single points on r²SCAN+rVV10's structures, and not those methods' own minima or saddles. RPBE has no dispersion term, so can put a state that dispersion binds, as it does a large adsorbed molecule, far too high.", "search": "Each changed surface was searched with the potential PET-MAD-S 1.6, learned from r²SCAN without spin, with D3(BJ) added, in 144 to 480 relaxations from random starts, short hot dynamics, ligands placed anew and hops of anions. Only forms in which every ligand is whole and bonded to the reacting atom, and no other metal atom has moved by over 1.6 Å, were counted. Those counts include a deeper search, from new starts and with more moves of anions, for the surface without its Zr atom and 4 F. The vacancy was also searched without the limit on moves, which gained 0.1 eV at most. Molecules' shapes and spins were searched with the learned potential OrbMol-v2. DFT relaxed the lowest one or few of each, and its own lowest is given. A lower form may exist.", "crystal": "The bulk crystal is ZrF₄ in the space group C2/c, relaxed in r²SCAN+rVV10, with a 3×3×4 mesh of k-points."}, "known_errors": ["This sort of step hasn't been checked against measurements on surfaces.", "A search with twice the effort and another seed led DFT to a form of one of the changed surfaces over 0.1 eV lower in 11 of 46 repeated cases (by up to 1.33 eV). Those repeats were made without any deeper search. On halides, slabs with 1.5 to 2.1 times the atoms changed 12 cases' energies by 0.076 eV on average (2.1% of their mean size), and by at most 0.22. VASP, on the same structures and where it found the same total moments, changed 26 cases' energies by 0.035 eV on average (1.3% of their mean size), and by at most 0.18. A finer k-mesh changed 24 cases' energies by 0.007 eV on average (0.2% of their mean size), and by at most 0.08.", "With two or more ligands on the atom, one search alone can miss a far lower form. ", "Molecules and crystals passed our check of the changes between like cases, against measured or tabulated enthalpies, which include the vibrations that these energies lack. r²SCAN+rVV10's mean errors, with their shares of the enthalpies' mean size, were 0.17 eV (5%) for 19 sublimations of halides, 0.10 eV (9%) for 13 gaseous dimers and adducts, 0.31 eV (33%) for 9 gas reactions that each exchange two to four F for Cl (half of it from InF₃ alone) and 0.33 eV (35%) for 4 reactions that form gaseous acetylacetonates. In the first two groups its values mostly lie above the enthalpies. On r²SCAN+rVV10's structures the four shares were 4, 8, 50 and 52% in HSE06-D3(BJ); 11, 10, 39 and 46% in rev-vdW-DF2; 43, 42, 41 and 53% in RPBE; 4, 5, 35 and 24% in ωB97M-V.", "Energies are electronic ones, extrapolated to no smearing, with no zero-point, thermal or entropy terms and no spin–orbit coupling. They hold for this slab and coverage, and the slab's size wasn't varied for this case.", "These are differences between minima. No barrier was calculated, nor any decomposition of the ligands, and each gas is the one written molecule, though some would condense or form larger ones."], "values": [{"quantity": "energy to take up the last ligand", "definition": "[the starting surface] + THF → [the surface with 1 THF on its Zr atom]", "eV": {"r²SCAN+rVV10": -1.66, "HSE06-D3(BJ)": -1.5, "rev-vdW-DF2": -1.38, "RPBE": -0.27, "ωB97M-V": -1.68}, "agreement": "The 4 methods with dispersion agree on the sign, and span 0.30 eV, or 18% of r²SCAN+rVV10's value. RPBE, without dispersion, has the same sign as r²SCAN+rVV10."}, {"quantity": "energy for the atom to leave with its ligands", "definition": "[the surface with 1 THF on its Zr atom] → [the surface without its Zr atom and 4 F] + ZrF₄(THF)", "eV": {"r²SCAN+rVV10": 4.07, "HSE06-D3(BJ)": 3.67, "rev-vdW-DF2": 3.05, "RPBE": 0.43, "ωB97M-V": 4.13}, "agreement": "The 4 methods with dispersion agree on the sign, and span 1.08 eV, or 27% of r²SCAN+rVV10's value. RPBE, without dispersion, has the same sign as r²SCAN+rVV10."}, {"quantity": "energy for the atom to leave as its plain halide", "definition": "[the starting surface] → [the surface without its Zr atom and 4 F] + ZrF₄", "eV": {"r²SCAN+rVV10": 3.45, "HSE06-D3(BJ)": 3.1, "rev-vdW-DF2": 2.56, "RPBE": 0.65, "ωB97M-V": 3.49}, "agreement": "The 4 methods with dispersion agree on the sign, and span 0.93 eV, or 27% of r²SCAN+rVV10's value. RPBE, without dispersion, has the same sign as r²SCAN+rVV10."}, {"quantity": "energy of the whole removal from this site", "definition": "[the starting surface] + THF → [the surface without its Zr atom and 4 F] + ZrF₄(THF)", "eV": {"r²SCAN+rVV10": 2.4, "HSE06-D3(BJ)": 2.17, "rev-vdW-DF2": 1.67, "RPBE": 0.17, "ωB97M-V": 2.45}, "agreement": "The 4 methods with dispersion agree on the sign, and span 0.78 eV, or 33% of r²SCAN+rVV10's value. RPBE, without dispersion, has the same sign as r²SCAN+rVV10."}, {"quantity": "energy of the whole removal from the bulk crystal", "definition": "[one Zr atom's share of the bulk crystal] + THF → ZrF₄(THF)", "eV": {"r²SCAN+rVV10": 1.55, "HSE06-D3(BJ)": 1.36, "rev-vdW-DF2": 1.0, "RPBE": -0.11, "ωB97M-V": 1.58}, "agreement": "The 4 methods with dispersion agree on the sign, and span 0.58 eV, or 37% of r²SCAN+rVV10's value. RPBE, without dispersion, has the opposite sign to r²SCAN+rVV10."}], "states": {"about": "All of these are r²SCAN+rVV10's, unless a key names another method. An atom's number is its place in the cell, and a bonded neighbour is any atom within about 1.3 times the sum of the covalent radii. A slab's gap and edges are those of the whole thin slab at its k-points, surface states and underside included, so they aren't the material's own. Where a molecule has no bound empty level, its LUMO is a state of its box. The dipole is the whole cell's, and is positive where its positive end is on top. Numbers differ from state to state. Positions are those of the reacting atom, its ligands and their bonded neighbours, or of the atoms around a vacancy, with the vacuum along +z.", "each": [{"state": "the starting surface", "formula": "Zr₃₂F₁₂₈", "bonded_neighbours_Å": {"Zr25": "F143 1.87, F133 2.02, F110 2.03, F119 2.04, F124 2.05, F116 2.12"}, "bonds_that_tie_it_to_the_surface_Å": {"Zr25": [2.02, 2.03, 2.04, 2.05, 2.12]}, "bader_charges_e": {"Zr25": 2.88}, "gap_eV": {"r²SCAN+rVV10": 5.56, "HSE06-D3(BJ)": 7.06}, "band_edges_from_the_vacuum_eV": {"r²SCAN+rVV10": {"highest_filled": -10.82, "lowest_empty": -5.26}, "HSE06-D3(BJ)": {"highest_filled": -11.98, "lowest_empty": -4.92}}, "dipole_e_Å": 0.01, "positions_Å": "Zr25 15.18 11.83 17.91; F110 17.09 11.22 18.23; F116 15.98 12.85 16.23; F119 13.26 11.81 17.20; F124 15.23 10.32 16.52; F133 14.82 13.74 18.44; F143 14.66 11.03 19.52"}, {"state": "the surface with 1 THF on its Zr atom", "formula": "Zr₃₂C₄H₈OF₁₂₈", "other_starts_relaxed_by_dft_lie_higher_by_eV": [0.05, 0.08], "bonded_neighbours_Å": {"Zr25": "F143 1.89, F119 2.08, F133 2.08, F110 2.08, F124 2.12, F116 2.14, O161 2.22"}, "bonds_that_tie_it_to_the_surface_Å": {"Zr25": [2.08, 2.08, 2.08, 2.12, 2.14]}, "ligands'_bonds_to_metal_atoms_Å": ["THF: O161–Zr25 2.22"], "rise_from_its_starting_place_Å": 0.08, "bader_charges_e": {"Zr25": 2.88, "O161": -1.1, "sum over the ligands": 0.14}, "gap_eV": {"r²SCAN+rVV10": 3.72, "HSE06-D3(BJ)": 4.97}, "band_edges_from_the_vacuum_eV": {"r²SCAN+rVV10": {"highest_filled": -8.06, "lowest_empty": -4.34}, "HSE06-D3(BJ)": {"highest_filled": -8.96, "lowest_empty": -3.99}}, "dipole_e_Å": 0.79, "positions_Å": "Zr25 15.17 11.84 17.99; F110 17.10 11.05 18.12; F116 16.04 12.89 16.35; F119 13.28 11.74 17.14; F124 15.29 10.38 16.46; F133 14.37 13.74 18.23; F143 14.52 10.57 19.23; O161 16.10 12.72 19.80; C162 16.56 11.89 20.95; C163 17.88 12.51 21.36; C164 17.71 13.97 20.98; C165 17.00 13.88 19.65; H166 15.78 11.98 21.70; H167 16.63 10.86 20.61; H168 18.06 12.36 22.43; H169 18.70 12.06 20.81; H170 18.66 14.49 20.87; H171 17.09 14.51 21.69; H172 17.69 13.65 18.84; H173 16.38 14.73 19.41"}, {"state": "THF", "formula": "C₄H₈O", "bader_charges_e": {"O1": -1.09}}, {"state": "the surface without its Zr atom and 4 F", "formula": "Zr₃₁F₁₂₄", "other_starts_relaxed_by_dft_lie_higher_by_eV": [0.0, 0.06, 0.11, 0.2], "bonded_neighbours_Å": {"F121": "Zr27 1.91", "F129": "Zr24 1.89", "F109": "Zr21 1.89", "Zr24": "F139 1.89, F129 1.89, F114 2.02, F115 2.12, F140 2.15, F120 2.17", "Zr21": "F109 1.89, F137 1.89, F138 2.05, F110 2.08, F112 2.13, F124 2.15", "Zr23": "F144 1.86, F111 2.04, F113 2.07, F116 2.07, F132 2.08, F123 2.09", "Zr26": "F89 2.03, F69 2.04, F120 2.05, F91 2.05, F67 2.09, F131 2.10, F128 2.11", "F116": "Zr23 2.07, Zr7 2.21"}, "gap_eV": {"r²SCAN+rVV10": 5.34, "HSE06-D3(BJ)": 6.87}, "dipole_e_Å": -0.05, "positions_Å": "Zr21 18.72 9.60 18.00; Zr23 11.12 11.19 16.97; Zr24 13.94 15.61 17.89; Zr26 16.74 14.57 15.05; F109 17.22 10.01 19.06; F116 12.07 10.85 15.17; F121 15.20 10.43 16.27; F129 13.27 13.93 18.42"}, {"state": "ZrF₄(THF)", "formula": "ZrC₄H₈OF₄", "bonded_neighbours_Å": {"Zr1": "F2 1.91, F4 1.92, F3 1.92, F5 1.92, O6 2.31"}, "bader_charges_e": {"Zr1": 2.77, "F2": -0.71, "F3": -0.71, "F4": -0.71, "F5": -0.71, "O6": -1.12}, "homo_lumo_gap_eV": {"r²SCAN+rVV10": 6.31, "HSE06-D3(BJ)": 7.6}, "positions_Å": "Zr1 11.74 7.80 8.38; F2 13.57 7.27 8.29; F3 10.96 6.22 9.15; F4 11.88 9.28 9.59; F5 11.40 8.06 6.51; O6 9.54 8.51 8.43; C7 8.55 8.10 7.45; C8 7.24 8.62 8.00; C9 7.43 8.40 9.50; C10 8.88 8.79 9.71; H11 8.56 7.01 7.38; H12 8.85 8.52 6.49; H13 7.12 9.68 7.77; H14 6.38 8.08 7.60; H15 6.76 9.01 10.11; H16 7.28 7.35 9.76; H17 9.02 9.85 9.91; H18 9.39 8.21 10.48"}, {"state": "ZrF₄", "formula": "ZrF₄", "bonded_neighbours_Å": {"Zr1": "F5 1.90, F3 1.90, F2 1.90, F4 1.90"}, "bader_charges_e": {"Zr1": 2.75, "F5": -0.69}}]}, "run_times": ["r²SCAN+rVV10 relaxation in our DFT code, with the learned potential PET-MAD choosing the steps, 14 runs (155 to 173 atoms): 52 to 488 s each on 16 vCPUs (AMD EPYC, Intel Xeon).", "r²SCAN+rVV10 single point in our DFT code, with a search for lower electronic states, 14 runs (155 to 173 atoms): 105 to 357 s each on 16 vCPUs (AMD EPYC, Intel Xeon).", "search for low forms with the learned potential PET-MAD and D3(BJ), 3 runs (155 to 173 atoms): 2,360 to 3,396 s each on 16 vCPUs (AMD EPYC, Intel Xeon).", "search for low forms with the learned potential PET-MAD and D3(BJ), 3 runs (155 to 160 atoms): 2,904 to 3,748 s each on 32 vCPUs (AMD EPYC).", "rev-vdW-DF2 single point in our DFT code, with a search for lower electronic states, 4 runs (155 to 173 atoms): 51 to 356 s each on 16 vCPUs (AMD EPYC, Intel Xeon).", "RPBE single point in our DFT code, with a search for lower electronic states, 4 runs (155 to 173 atoms): 42 to 123 s each on 16 vCPUs (AMD EPYC, Intel Xeon).", "HSE06-D3(BJ) single point in our DFT code, with a search for lower electronic states, 2 runs (155 to 160 atoms): 21 to 23 s each on one H200.", "ωB97M-V single point in our DFT code, with a search for lower electronic states (160 atoms): 59 s on one H200.", "HSE06-D3(BJ) single point in our DFT code, with a search for lower electronic states (173 atoms): 2,021 s on 16 vCPUs (Intel Xeon).", "a run of our DFT code that needed more memory (173 atoms): 4,160 s on 16 vCPUs (Intel Xeon).", "ωB97M-V single point in our DFT code, with a search for lower electronic states, 3 runs (155 to 173 atoms): 62 to 78 s each on one H100.", "search for a molecule's low forms with the learned potential OrbMol-v2, 3 runs (5 to 18 atoms): 13 to 37 s each on 8 vCPUs (AMD EPYC, Intel Xeon).", "r²SCAN+rVV10 relaxation of a molecule in our DFT code, with the learned potential OrbMol-v2 choosing the steps, 3 runs (5 to 18 atoms): 16 to 51 s each on 16 vCPUs (AMD EPYC, Intel Xeon).", "r²SCAN+rVV10 single point of a molecule in our DFT code, with a search for lower electronic states, 2 runs (5 to 13 atoms): 41 to 44 s each on 8 vCPUs (AMD EPYC).", "rev-vdW-DF2 single point of a molecule in our DFT code, with a search for lower electronic states, 2 runs (5 to 13 atoms): 20 to 26 s each on 8 vCPUs (AMD EPYC).", "RPBE single point of a molecule in our DFT code, with a search for lower electronic states, 2 runs (5 to 13 atoms): 12 to 13 s each on 8 vCPUs (AMD EPYC).", "HSE06-D3(BJ) single point of a molecule in our DFT code, with a search for lower electronic states (13 atoms): 38 s on 8 vCPUs (AMD EPYC).", "a run of our DFT code that needed more memory (13 atoms): 41 s on 8 vCPUs (AMD EPYC).", "ωB97M-V single point of a molecule in our DFT code, with a search for lower electronic states, 2 runs (5 to 13 atoms): 14 to 18 s each on one H200.", "HSE06-D3(BJ) single point in our DFT code, with a search for lower electronic states (155 atoms): 22 s on one H100.", "r²SCAN+rVV10 single point of a molecule in our DFT code, with a search for lower electronic states (18 atoms): 126 s on 16 vCPUs (Intel Xeon).", "rev-vdW-DF2 single point of a molecule in our DFT code, with a search for lower electronic states (18 atoms): 64 s on 16 vCPUs (Intel Xeon).", "RPBE single point of a molecule in our DFT code, with a search for lower electronic states (18 atoms): 58 s on 16 vCPUs (Intel Xeon).", "HSE06-D3(BJ) single point of a molecule in our DFT code, with a search for lower electronic states (18 atoms): 50 s on 16 vCPUs (AMD EPYC).", "ωB97M-V single point of a molecule in our DFT code, with a search for lower electronic states (18 atoms): 144 s on 16 vCPUs (AMD EPYC).", "HSE06-D3(BJ) single point of a molecule in our DFT code, with a search for lower electronic states (5 atoms): 12 s on one H200.", "r²SCAN+rVV10 single point of the bulk crystal in our DFT code, with a search for lower electronic states (30 atoms): 18 s on 16 vCPUs (AMD EPYC).", "rev-vdW-DF2 single point of the bulk crystal in our DFT code, with a search for lower electronic states (30 atoms): 11 s on 16 vCPUs (AMD EPYC).", "RPBE single point of the bulk crystal in our DFT code, with a search for lower electronic states (30 atoms): 10 s on 16 vCPUs (AMD EPYC).", "HSE06-D3(BJ) single point of the bulk crystal in our DFT code, with a search for lower electronic states (30 atoms): 23 s on one H200.", "ωB97M-V single point of the bulk crystal in our DFT code, with a search for lower electronic states (30 atoms): 36 s on one H200."]}